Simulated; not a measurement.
{"formula": "Mo3Al", "space_group": "Pm-3n", "property": "relaxed structure and formation energy", "method": {"name": "r²SCAN", "program": "dft", "known_error": "On alloys and other crystals with few anions or none in our tests, it missed measured formation enthalpies by 0.05 eV per atom and volumes by 1.5% on average."}, "notes": ["A learned potential took the relaxation's first steps, and DFT finished it. No distortion of lower symmetry was looked for, except any that an order of spins or orbitals brings, so the crystal may be unstable against one.", "The hull is built from a list of measured and predicted phases of these elements, in the same method. Most of those were relaxed by a learned potential and then loosely by DFT, which in a few left the potential's cell as it was.", "In our tests the cohesive energies of 22 transition metals missed by 0.4 eV per atom on average, and a compound carries its elements' errors in proportion.", "The states at the Fermi level are averaged over about 0.1 eV.", "The formation energy is relative to bcc Mo and fcc Al.", "Our list of phases has no other structure of this formula, so none was compared."], "values": {"formation_energy_eV_per_atom": -0.256, "energy_above_hull_meV_per_atom": 0, "cohesive_energy_eV_per_atom": 5.38, "band_gap_eV": 0.0, "states_at_fermi_level_per_eV_per_atom": 0.43, "unenhanced_sommerfeld_coefficient_mJ_per_K2_per_mol_of_atoms": 1.02, "density_g_per_cm3": 8.64, "volume_Å3_per_atom": 15.12, "magnetic_order": "none", "dimensions_of_bonding": 3, "is_polar": false, "nearest_neighbours_Å": {"Mo–Mo": 2.47, "Mo–Al": 2.76}, "neighbours": {"Mo": "10 Mo (2 at 2.47 and 8 at 3.03 Å) and 4 Al at 2.76 Å", "Al": "12 Mo at 2.76 Å [icosahedron]"}, "lowest_mixture_of_other_formulas": [{"formula": "Mo", "share_of_atoms": 0.656}, {"formula": "Mo3Al8", "space_group": "C2/m", "share_of_atoms": 0.344, "formation_energy_eV_per_atom": -0.372, "structure_is_from": "the Materials Project"}], "energy_above_that_mixture_meV_per_atom": -128}, "measured": ["The measured superconducting critical temperature is 0.58 K (quoted by Alekseevskiĭ, Soviet Physics Uspekhi, 1968).", "Measured: band gap 0 eV (A15, a metal, no gap).", "Measured: density 8.2 g/cm³.", "Measured: density 8.619 g/cm³ (X-ray)."], "structure": {"cell": {"a": 4.946}, "sites": [["Mo", "6c", 0.25, 0, 0.5], ["Al", "2a", 0, 0, 0]], "relaxed_in": "r²SCAN", "before_relaxation": {"source": "a calculated one from the Materials Project", "space_group": "Pm-3n", "cell": {"a": 4.951}, "sites": [["Mo", "6c", 0.25, 0, 0.5], ["Al", "2a", 0, 0, 0]]}}, "notes_on_the_results": {"notes": ["The relaxed crystal is itself among the listed phases, one from the Materials Project, and the Materials Project or the COD lists a sample in its space group.", "No lower state came from starting with parallel spins."]}, "run_times": {"relaxation_and_ground_state": ["r²SCAN single point, 5 runs (8 atoms): from 3 s (256 k-points, light settings) to 18 s (256 k-points, spin-polarised, light settings) on 4 vCPUs, summing to 47 s.", "r²SCAN relaxation (8 atoms, 500 k-points, 4 steps): 13 s on 4 vCPUs (AMD EPYC).", "r²SCAN single point with band energies (8 atoms, 500 k-points, bands at 100 k-points): 8 s on 4 vCPUs (AMD EPYC).", "Together these used 4.5 vCPU-minutes."]}}